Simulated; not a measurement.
{"formula": "RbCeP2S6", "space_group": "P2_1/c", "property": "relaxed structure and formation energy", "method": {"name": "r²SCAN+rVV10", "program": "dft", "known_error": "On compounds with a large volume per atom in our tests, it missed measured formation enthalpies by 0.06 eV per atom and volumes by 1.7% on average. Its competing phases and elements may have used any of our builds. Put on one zero, their energies agreed within 0.13 meV per atom in nine of ten, but about one magnetic run in fifty ended in another state."}, "notes": ["A learned potential took the relaxation's first steps, and DFT finished it. No distortion of lower symmetry was looked for, except any that an order of spins or orbitals brings, so the crystal may be unstable against one.", "The hull is built from a list of measured and predicted phases of these elements, in the same method. Most of those were relaxed by a learned potential and then loosely by DFT, which in a few left the potential's cell as it was.", "A label such as P1 counts that element's sites, in the structure's order.", "The formation energy is relative to bcc Rb, fcc Ce, black P (measured enthalpies usually start from red P or else from white P, which lies higher) and orthorhombic S₈.", "Our list of phases has no other structure of this formula, so none was compared.", "r²SCAN leaves the 4f electron of trivalent Ce at the Fermi level, which can make an insulator a metal. A partly filled 4f shell has several states in r²SCAN, and a calculation can end in one that is up to 0.1 eV per atom above the lowest.", "r²SCAN+rVV10 can choose the wrong magnetic order, or give one to a crystal that really has none.", "The moment on Ce is the spin alone, without the orbital moment, which opposes the spin and is usually larger."], "caution": "Some of these results are doubtful; see the notes after them.", "structure": {"cell": {"a": 12.224, "b": 7.477, "c": 11.408, "beta": 108.68}, "sites": [["Rb", "4e", 0.1195, 0.0783, 0.3692], ["Ce", "4e", 0.3556, 0.6047, 0.5998], ["P", "4e", 0.2181, 0.6234, 0.2762], ["P", "4e", 0.3317, 0.0996, 0.758], ["S", "4e", 0.1239, 0.529, 0.3771], ["S", "4e", 0.1386, 0.7148, 0.1036], ["S", "4e", 0.2302, 0.2153, 0.1467], ["S", "4e", 0.333, 0.69, 0.8697], ["S", "4e", 0.4112, 0.1864, 0.9335], ["S", "4e", 0.4471, 0.5208, 0.1874]], "relaxed_in": "r²SCAN+rVV10", "before_relaxation": {"source": "a guess, made by putting other elements into another crystal's structure, and relaxing or resizing it with learned potentials", "space_group": "P2_1/c", "cell": {"a": 12.591, "b": 7.62, "c": 11.505, "beta": 108.11}, "sites": [["Rb", "4e", 0.1196, 0.0824, 0.3678], ["Ce", "4e", 0.3598, 0.6042, 0.6014], ["P", "4e", 0.2252, 0.6221, 0.2774], ["P", "4e", 0.3373, 0.0954, 0.7591], ["S", "4e", 0.133, 0.5284, 0.3763], ["S", "4e", 0.1489, 0.7115, 0.1072], ["S", "4e", 0.2413, 0.2211, 0.1506], ["S", "4e", 0.3332, 0.6928, 0.8706], ["S", "4e", 0.4144, 0.1804, 0.9317], ["S", "4e", 0.4491, 0.5239, 0.1892]]}}, "values": {"formation_energy_eV_per_atom": -1.169, "energy_above_hull_meV_per_atom": 0, "cohesive_energy_eV_per_atom": 4.24, "band_gap_eV": 0.97, "gap_is_direct": true, "least_direct_gap_eV": 0.97, "density_g_per_cm3": 3.23, "volume_Å3_per_atom": 24.69, "magnetic_order": "ferromagnetic", "kind_of_order_is_decided_in_this_method": false, "net_moment_μB_per_formula_unit": 1.0, "dimensions_of_bonding": 3, "is_polar": false, "nearest_neighbours_Å": {"P–S": 2.0, "Ce–S": 2.97, "Rb–S": 3.29}, "neighbours": {"Rb": "8 S at 3.29 to 3.83 Å [2 more S at 4.11 to 4.13 Å]", "Ce": "9 S at 2.97 to 3.24 Å", "P1 and P2": "3 S at 2.00 to 2.04 Å and 1 P at 2.22 Å", "S1, S2 and S3": "1 P at 2.00 to 2.02 Å, 1 Ce at 2.98 to 3.19 Å and 2 Rb at 3.37 to 3.42 Å", "S4": "1 P at 2.02 Å, 2 Ce at 2.98 and 3.24 Å and 1 Rb at 3.29 Å", "S5": "1 P at 2.03 Å, 2 Ce at 3.06 and 3.10 Å and 1 Rb at 3.83 Å", "S6": "1 P at 2.04 Å and 2 Ce at 2.97 and 3.06 Å"}, "shortest_distances_of_other_pairs_Å": {"Ce–P": 3.54, "Rb–P": 3.87}, "lowest_mixture_of_other_formulas": [{"formula": "Rb2CeP2S7", "space_group": "C2", "share_of_atoms": 0.4, "formation_energy_eV_per_atom": -1.221, "structure_is_by_analogy": true}, {"formula": "RbCeP2S7", "space_group": "P2_1/c", "share_of_atoms": 0.367, "formation_energy_eV_per_atom": -1.087, "structure_is_by_analogy": true}, {"formula": "CePS4", "space_group": "I4_1/acd", "share_of_atoms": 0.2, "formation_energy_eV_per_atom": -1.267, "structure_is_from": "the Materials Project"}, {"formula": "P", "share_of_atoms": 0.033}], "energy_above_that_mixture_meV_per_atom": -29}, "notes_on_the_results": {"notes": ["Through its 9 S, Ce shares edges with 1 Ce and 3 P, and corners with 4 Ce and 3 P. Through its 3 S, P1 shares edges with 2 Ce. Through its 3 S, P2 shares an edge with 1 Ce, and corners with 3 Ce. That count leaves out Rb.", "The relaxed crystal is itself among the listed phases, one built by analogy with a form of CsCeP₂S₆.", "The magnetic order is undecided, since the lowest states are too close to rank with confidence.", "The band gap is direct, at the zone-boundary point k = (0.5, 0, 0). Both edges of the gap belong to the majority spin. The conduction bands are as low at Γ, to within 0.01 eV. Here k is in the reciprocal axes of the conventional cell.", "Beside the open 4f shell of trivalent Ce, the gap in r²SCAN+rVV10 usually opens at the 4f levels, and one of this size was typically a third of HSE06's in our tests."]}, "run_times": {"relaxation_and_ground_state": ["The learned potential PET-MAD, first guess at the structure, which DFT may not use (40 atoms): 11 s on 4 vCPUs (AMD EPYC).", "r²SCAN+rVV10 single point, 13 runs (spin-polarised): from 1.8 min (40 atoms, 24 k-points, light settings) to 41 min (40 atoms, 50 k-points) on 16 vCPUs (Intel Xeon), summing to 2.7 h.", "r²SCAN+rVV10 single point, 2 runs (spin-polarised): 15 min (40 atoms, 64 k-points) and 4.0 h (80 atoms, 24 k-points) on 32 vCPUs (Intel Xeon).", "r²SCAN+rVV10 relaxation, with its SCF unconverged (40 atoms, 24 k-points, spin-polarised): 7.5 min on 16 vCPUs (Intel Xeon).", "r²SCAN+rVV10 relaxation (40 atoms, 24 k-points, spin-polarised, 7 steps): 33 min on 32 vCPUs (Intel Xeon).", "r²SCAN+rVV10 single point, with its SCF unconverged (40 atoms, 64 k-points, spin-polarised): 13 min on 16 vCPUs (Intel Xeon).", "r²SCAN+rVV10 single point, 8 runs: from 40 s (40 atoms, 24 k-points, spin-polarised, light settings) to 4.2 min (80 atoms, 25 k-points, spin-polarised) on 16 vCPUs (Intel Xeon), summing to 13 min.", "r²SCAN+rVV10 single point with band energies, 2 runs (40 atoms, 50 k-points, spin-polarised): 37 min (bands at 62 k-points) and 46 min (bands at 11 k-points) on 16 vCPUs (Intel Xeon).", "Together these used 227 vCPU-hours."]}}